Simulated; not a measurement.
{"formula": "NbNiRhGa", "space_group": "I-4m2", "property": "plasma frequency and Fermi velocity", "method": {"name": "r²SCAN", "program": "The DFT code and BoltzTraP2 26.3.1", "known_error": "In our tests on 28 metals, its plasma frequencies missed the measured ones by 13% in the median and were mostly too high, most of all in the magnets Fe and FeSn, at 1.7 and 2.6 times the measured."}, "notes": ["BoltzTraP2 interpolated the bands from 851 irreducible k-points. The sums over the Fermi surface are at 300 K, without spin–orbit coupling. The plasma frequency is Drude's, unscreened. All electrons are taken to have one mean free path λ, which isn't calculated. Correlations that make electrons heavier are left out.", "These are the figures of the magnetic order that is given, and can change much with that order.", "The remaining notes are on the crystal's structure and ground state.", "r²SCAN can give a metal moments that are too large, or that the real one lacks, and can choose the wrong order."], "structure": {"cell": {"a": 3.984, "c": 7.081}, "sites": [["Nb", "2a", 0, 0, 0], ["Ni", "2c", 0, 0.5, 0.25], ["Rh", "2d", 0, 0.5, 0.75], ["Ga", "2b", 0, 0, 0.5]], "relaxed_in": "r²SCAN", "starting_structure": "a calculated one from the Alexandria database"}, "values": {"plasma_frequency_eV": 1.81, "rms_fermi_velocity_1e5_m_per_s": 3.22, "resistivity_times_mean_free_path_1e-16_ohm_m2": 52.8, "lowest_plasma_frequency_eV": 1.47, "highest_plasma_frequency_eV": 2.34, "resistivity_times_mean_free_path_along_best_axis_1e-16_ohm_m2": 33.8, "resistivity_times_mean_free_path_along_worst_axis_1e-16_ohm_m2": 73.5, "spin_polarisation_of_current_percent": 2}, "ground_state": {"method": "r²SCAN", "program": "dft", "energy_above_hull_meV_per_atom": 56, "magnetic_order": "ferromagnetic"}, "notes_on_the_results": {"notes": ["The plasma frequency is 1.47 eV in the ab plane and 2.34 along c, with a root mean square of 1.81.", "The resistivity times λ is 73.5 × 10⁻¹⁶ Ω m² in the ab plane and 33.8 along c, with a harmonic mean of 52.8.", "The mean plasma frequency is 1.29 eV for the majority spin and 1.26 eV for the minority spin, which add in squares. In these sums the two spins have 0.09 and 0.08 states per eV and atom, with root-mean-square velocities of 3.10 and 3.35 × 10⁵ m/s. With one relaxation time, the current's spin polarisation is 2%, in favour of the majority spin."]}, "run_times": {"this_property": ["r²SCAN single point with band energies, 5 runs (4 atoms, 3,888 k-points, spin-polarised): from 19 s (bands at 163 k-points) to 26 s (bands at 330 k-points) on 16 vCPUs (AMD EPYC), summing to 1.9 min.", "BoltzTraP2, band interpolation and Boltzmann transport, 3 runs (4 atoms, 9 bands): from 11 s (163 irreducible k-points) to 22 s (851 irreducible k-points) on 4 vCPUs (AMD EPYC), summing to 47 s.", "Together these used 33 vCPU-minutes."]}}